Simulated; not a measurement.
{"formula": "Y4GeAsS2", "space_group": "P2/m", "property": "plasma frequency and Fermi velocity", "method": {"name": "r²SCAN", "program": "The DFT code and BoltzTraP2 26.3.1", "known_error": "In our tests on 28 metals, its plasma frequencies missed the measured ones by 13% in the median and were mostly too high, most of all in the magnets Fe and FeSn, at 1.7 and 2.6 times the measured."}, "notes": ["BoltzTraP2 interpolated the bands from 2194 irreducible k-points. The sums over the Fermi surface are at 300 K, without spin–orbit coupling. The plasma frequency is Drude's, unscreened. All electrons are taken to have one mean free path λ, which isn't calculated. Correlations that make electrons heavier are left out."], "structure": {"cell": {"a": 6.97, "b": 4.049, "c": 7.011, "beta": 109.58}, "sites": [["Y", "2m", 0.2468, 0, 0.752], ["Y", "2n", 0.2466, 0.5, 0.2465], ["Ge", "1a", 0, 0, 0], ["As", "1f", 0, 0.5, 0.5], ["S", "1e", 0.5, 0.5, 0], ["S", "1g", 0.5, 0, 0.5]], "relaxed_in": "r²SCAN", "starting_structure": "a calculated one from the Alexandria database"}, "values": {"plasma_frequency_eV": 3.87, "rms_fermi_velocity_1e5_m_per_s": 7.86, "resistivity_times_mean_free_path_1e-16_ohm_m2": 25.9, "lowest_plasma_frequency_eV": 3.86, "highest_plasma_frequency_eV": 3.88, "resistivity_times_mean_free_path_along_best_axis_1e-16_ohm_m2": 25.5, "resistivity_times_mean_free_path_along_worst_axis_1e-16_ohm_m2": 26.5}, "ground_state": {"method": "r²SCAN", "program": "dft", "energy_above_hull_meV_per_atom": 15, "magnetic_order": "none"}, "notes_on_the_results": {"notes": ["The plasma frequency is 3.88 eV at 13° from the normal to the ab plane, 3.87 at 13° from a and 3.86 along b, with a root mean square of 3.87. On their own k-mesh, these sums have 0.22 states per eV and atom at the Fermi level.", "The resistivity times λ is 25.5 × 10⁻¹⁶ Ω m² along b, 25.6 at 15° from [101] and 26.5 at 15° from [10−1], with a harmonic mean of 25.9."]}, "run_times": {"this_property": ["r²SCAN single point with band energies, 7 runs (8 atoms, 240 k-points): from 11 s (bands at 113 k-points) to 31 s (bands at 2,194 k-points) on 16 vCPUs (AMD EPYC), summing to 2.0 min.", "BoltzTraP2, band interpolation and Boltzmann transport, 4 runs (8 atoms, 2 bands): from 5 s (113 irreducible k-points) to 20 s (2,194 irreducible k-points) on 4 vCPUs (AMD EPYC), summing to 36 s.", "Together these used 35 vCPU-minutes."]}}